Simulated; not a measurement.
{"property": "adsorption energy", "adsorbate": "Hacac", "adsorbate_name": "acetylacetone (enol)", "adsorbate_formula": "C5H8O2", "surface": "Cu(100), with half a layer of Cl in fourfold hollows (c(2×2))", "definition": "The energy of the slab with one adsorbate, less those of the relaxed clean slab and the free adsorbate, so that a negative one means binding. It has no zero-point, thermal or spin–orbit term.", "method": "Plane-wave PAW DFT, with a dipole correction and Gaussian smearing of 0.2 eV, extrapolated to none. r²SCAN+rVV10 relaxed the slabs at a cutoff of 570 eV with a shifted 2×2 mesh, and their energies are single points with a shifted 4×4 mesh. rev-vdW-DF2 and vdW-DF2 each relaxed the lowest structure and its references again, with no search of its own (so a looser form may be lower in it) and with the slab scaled to its own lattice, at 510 eV (570 for vdW-DF2). The free adsorbate is in a box, at Γ with 0.01 eV of smearing, relaxed from a conformer that the learned potential OrbMol chose. The DFT code's cutoffs are the middle of a smooth edge, and its single points have its search for lower electronic states. The slab's runs have no spin.", "slab": "The slab was cut from the bulk crystal, with 4 atomic layers. The lowest 2 are held at the bulk's places. Its cell has 64 Cu and 8 Cl, and one adsorbate on one side, which is 0.99 per nm².", "search": "The learned potential PET-MAD with D3 and another learned potential proposed poses from 240 starts and 48 further moves. DFT took a few steps in 10 trials, and went on to relax 4. The search was for the whole molecule, and didn't look for its reactions, whose products may lie much lower. Starts were put in contact, so a barrier may lie between the gas and a structure here.", "known_errors": "This sort of face wasn't checked against measurements. On others r²SCAN+rVV10 mostly bound small adsorbates too strongly, with mean errors of 23% for atoms, radicals and CO on bare metals, 31% for other molecules there and 41% on bare conducting compounds. Against the RPA on its own structures, on Cu, Ru, Mo and TiN, r²SCAN+rVV10 bound molecules more strongly by 0.42 eV on average (44%, in 38 cases), and atoms and radicals by 0.45 eV (12%, in 17). rev-vdW-DF2 did so by 21% and 13%. In 70 random cases, two searches that were at least as thorough as this one differed by over 0.05 eV in five (by up to 1.2 eV, or about 50%), and in a sixth only one of them found a minimum with the molecule whole. So a lower structure is missed in a few per cent or more. In 25 cases, 1.3 to 2 times the area moved the energy by 0.02 eV on average (1%), and 0.19 at most. On ten metallic faces two more held layers moved CO's and O's energies by 0.06 eV on average (2%), and by 0.13 at most.", "adsorption_energy_eV": {"r²SCAN+rVV10": -0.46, "rev-vdW-DF2": -0.4, "vdW-DF2": -0.44}, "agreement": "The 3 functionals agree on the sign. They span 0.06 eV, or 13% of r²SCAN+rVV10's value.", "in_r²SCAN+rVV10": {"geometry": {"about": "A bond here is a distance within 0.4 Å of the sum of two covalent radii, or 0.3 Å with H.", "binding": "No atom of it is within bonding distance of the surface, and it has no ordinary hydrogen bond.", "pair_that_comes_nearest_to_a_bond_ang": {"adsorbate C to surface Cl": 3.37}, "height_of_its_lowest_C_over_the_outermost_Cl_ang": 2.99, "largest_move_in_the_slab_but_for_H_ang": {"Cl": 0.02}, "shortest_distance_to_its_periodic_images_ang": 5.35}, "parts_of_the_energy_eV": {"straining_the_slab": 0.0, "straining_the_adsorbate": 0.0, "between_its_periodic_images_without_the_slab": -0.02, "joining_the_two_in_those_shapes": -0.44}, "rVV10's_term_within_the_whole_eV": -0.33, "bader_charges_e": {"net_on_the_adsorbate's_atoms": 0.0}, "dipole_of_the_free_adsorbate_debye": 3.12, "work_function_clean_and_covered_eV": [5.36, 5.4], "structure": {"about": "In Å, from the slab's nearest atom, with z along the outward normal.", "cell_ang": [[10.07, 0.0, 0.0], [0.0, 10.07, 0.0], [0.0, 0.0, 28.0]], "adsorbate": ["C 1.75 4.46 3.03", "C 1.33 3.02 3.11", "O 2.21 2.15 3.26", "C -0.05 2.67 3.00", "C -0.42 1.35 3.13", "C -1.83 0.87 3.10", "O 0.48 0.41 3.30", "H 2.37 4.61 2.15", "H 2.38 4.69 3.90", "H 0.91 5.15 3.00", "H -0.81 3.43 2.87", "H -2.04 0.33 4.02", "H -2.53 1.69 2.98", "H -1.96 0.16 2.28", "H 1.38 0.92 3.31"], "nearest_atoms_of_the_slab": ["Cl 0.00 0.00 0.00", "Cl 2.51 2.51 -0.01", "Cl -2.52 2.52 0.01", "Cl -0.02 5.03 0.01", "Cl 5.03 5.03 0.02", "Cl -2.52 -2.52 0.02", "Cl 2.51 7.55 0.02", "Cl -5.03 0.00 0.02", "Cu 1.26 3.77 -1.64", "Cu 3.77 3.77 -1.64"]}}, "as_the_other_functionals_relaxed_it": {"rev-vdW-DF2": {"lattice_longer_by_percent": 1.3, "distance_from_its_C_to_Cl_ang": 3.37}, "vdW-DF2": {"lattice_longer_by_percent": 5.4, "distance_from_its_H_to_Cl_ang": 2.93}}, "orbital_levels_from_the_vacuum_eV": {"about": "An empty level within 1.2 eV of the vacuum is left out.", "r²SCAN+rVV10": {"free_adsorbate": {"highest_filled": -6.14, "lowest_empty": -2.11}}}, "runs_below": "They are those on the slab with its adsorbate, and any that ran out of memory. The references' had like inputs, and are left out with their warnings. The first steps were stopped after six on purpose, which the DFT code can call a failure.", "run_times": ["relaxations with a learned potential, and not DFT (87 atoms): 25 s on one shared H100.", "search for poses with the learned potential PET-MAD-S 1.6.0 and D3 (87 atoms): 1,442 s on 16 vCPUs (AMD EPYC).", "r²SCAN+rVV10 first steps from several poses in the DFT code, 3 runs (87 atoms): 1,137 to 2,238 s each on 8 vCPUs (Intel Xeon).", "r²SCAN+rVV10 relaxation, 4 runs (87 atoms): 113 to 785 s each on 8 vCPUs (AMD EPYC, Intel Xeon).", "r²SCAN+rVV10 single point, 3 runs (87 atoms): 260 to 781 s each on 16 vCPUs (AMD EPYC, Intel Xeon).", "rev-vdW-DF2 relaxation (87 atoms): 327 s on 8 vCPUs (Intel Xeon).", "rev-vdW-DF2 single point (87 atoms): 98 s on 16 vCPUs (AMD EPYC).", "vdW-DF2 relaxation (87 atoms): 2,423 s on 8 vCPUs (Intel Xeon).", "vdW-DF2 single point (87 atoms): 226 s on 16 vCPUs (Intel Xeon)."]}